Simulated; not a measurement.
{"formula": "Sr4GeAs4", "space_group": "P4_2/nmc", "property": "band gap", "method": {"name": "HSE06, without phonons or spin–orbit coupling, but for the values that name the coupling", "program": "dft", "known_error": "In our tests on 27 semiconductors to which it gave under 1 eV, HSE06 missed the measured gap by 0.2 eV on average."}, "notes": ["In our tests on 16 gaps under 4 eV, HSE06 with the coupling was 0.2 eV narrower than measured on average, and it can be 1 eV narrower in an ionic crystal."], "caution": "The crystal's structure or ground state is in some doubt; see the notes after the results.", "values": {"band_gap_eV": 0.66, "gap_type": "direct", "valence_top_at": "Γ", "conduction_bottom_at": "Γ", "least_direct_gap_eV": 0.66, "band_gap_with_spin_orbit_eV": 0.59}, "structure": {"origin_choice": 2, "cell": {"a": 8.935, "c": 6.543}, "sites": [["Sr", "8g", 0.25, 0.017, 0.5634], ["Ge", "2a", 0.75, 0.25, 0.75], ["As", "8g", 0.25, 0.5196, 0.043]], "relaxed_in": "r²SCAN+rVV10", "starting_structure": "a calculated one from the Alexandria database"}, "ground_state": {"method": "r²SCAN+rVV10", "program": "dft", "energy_above_hull_meV_per_atom": 30, "band_gap_eV": 0.33, "magnetic_order": "none"}, "notes_on_the_results": {"notes": ["The gap with spin–orbit coupling is HSE06's, less the 0.07 eV that the coupling takes from the gap in r²SCAN on this structure.", "The remaining notes are on the crystal's structure and ground state.", "The crystal lies 30 meV per atom above another structure of this formula, one from the Materials Project in space group P-43n."]}, "run_times": {"this_property": ["HSE06 single point with band energies (18 atoms, 36 k-points, bands at 4 k-points): 25 s on 16 vCPUs (AMD EPYC).", "r²SCAN single point, 2 runs (18 atoms): 10 s (16 k-points) and 21 s (72 k-points) on 4 vCPUs (AMD EPYC).", "r²SCAN single point with band energies (18 atoms, 54 k-points, bands at 54 k-points): 17 s on 16 vCPUs (AMD EPYC).", "r²SCAN single point with band energies (18 atoms, 54 k-points, bands at 3 k-points): 21 s on 4 vCPUs (AMD EPYC).", "r²SCAN+SOC single point with band energies (18 atoms, 36 k-points, with a search for the band edges over many further k-points): 22 s on 16 vCPUs (AMD EPYC).", "Together these used 21 vCPU-minutes.", "Of these, the runs added for a study of the band edges with spin–orbit coupling (methods run: r²SCAN, r²SCAN+SOC) used 14 vCPU-minutes.", "A calculation may also rest on runs that weren't added for it."]}}